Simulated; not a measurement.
{"formula": "CoRuIr6", "space_group": "P4/mmm", "property": "relaxed structure and formation energy", "method": {"name": "r²SCAN", "program": "dft", "known_error": "On magnetic metals in our tests, it missed measured formation enthalpies by 0.08 eV per atom and volumes by 2% on average. Its competing phases and elements may have used any of our builds. Put on one zero, their energies agreed within 0.13 meV per atom in nine of ten, but about one magnetic run in fifty ended in another state."}, "notes": ["A learned potential took the relaxation's first steps, and DFT finished it. No distortion of lower symmetry was looked for, except any that an order of spins or orbitals brings, so the crystal may be unstable against one.", "The values with spin–orbit coupling rest on a further run, with no atom moved and the spins started along c. All the others leave it out.", "The hull is built from a list of measured and predicted phases of these elements, in the same method. Most of those were relaxed by a learned potential and then loosely by DFT, which in a few left the potential's cell as it was.", "In our tests the cohesive energies of 22 transition metals missed by 0.4 eV per atom on average, and a compound carries its elements' errors in proportion.", "The states at the Fermi level are averaged over about 0.1 eV.", "A label such as Ir1 counts that element's sites, in the structure's order.", "The formation energy is relative to ferromagnetic fcc Co (lower in r²SCAN than its usual form), hcp Ru and fcc Ir.", "Our list of phases has no other structure of this formula, so none was compared.", "r²SCAN puts the magnetic metals Cr, Fe and Co too low in energy beside many of their compounds, so one that has been made can seem unstable, most of all where that element is among its competing phases. In our tests, the formation energies of CoSb, Co₂P, Zr₂Co, HfCo₂, FeGe, FeSi and Cr₃Si lay about 0.1 to 0.2 eV per atom above measured ones, but those of Pt's alloys with Cr or Fe (CrPt₃, FePt, FePt₃ and Fe₃Pt) lay about as far below.", "r²SCAN can give a metal moments that are too large, or that the real one lacks, and can choose the wrong order."], "structure": {"cell": {"a": 3.808, "c": 7.604}, "sites": [["Co", "1a", 0, 0, 0], ["Ru", "1b", 0, 0, 0.5], ["Ir", "1c", 0.5, 0.5, 0], ["Ir", "1d", 0.5, 0.5, 0.5], ["Ir", "4i", 0, 0.5, 0.2495]], "relaxed_in": "r²SCAN", "before_relaxation": {"source": "a calculated one from the Alexandria database", "space_group": "P4/mmm", "cell": {"a": 3.825, "c": 7.651}, "sites": [["Co", "1a", 0, 0, 0], ["Ru", "1b", 0, 0, 0.5], ["Ir", "1c", 0.5, 0.5, 0], ["Ir", "1d", 0.5, 0.5, 0.5], ["Ir", "4i", 0, 0.5, 0.2479]]}}, "values": {"formation_energy_eV_per_atom": -0.021, "energy_above_hull_meV_per_atom": 9, "cohesive_energy_eV_per_atom": 6.74, "band_gap_eV": 0.0, "states_at_fermi_level_per_eV_per_atom": 0.75, "unenhanced_sommerfeld_coefficient_mJ_per_K2_per_mol_of_atoms": 1.77, "density_g_per_cm3": 19.77, "volume_Å3_per_atom": 13.79, "magnetic_order": "antiferromagnetic", "kind_of_order_is_decided_in_this_method": true, "net_moment_μB_per_formula_unit": 0.0, "formation_energy_with_spin_orbit_eV_per_atom": -0.03, "band_gap_with_spin_orbit_eV": 0.0, "states_at_fermi_level_with_spin_orbit_per_eV_per_atom": 0.8, "dimensions_of_bonding": 3, "is_polar": false, "nearest_neighbours_Å": {"Co–Ir": 2.69, "Ir–Ir": 2.69, "Ru–Ir": 2.69}, "neighbours": {"Co": "12 Ir at 2.69 Å [cuboctahedron]", "Ru": "12 Ir at 2.69 Å [cuboctahedron]", "Ir1": "8 Ir at 2.69 Å and 4 Co at 2.69 Å [cuboctahedron]", "Ir2": "4 Ru at 2.69 Å and 8 Ir at 2.69 Å [cuboctahedron]", "Ir3": "2 Co at 2.69 Å, 8 Ir at 2.69 Å and 2 Ru at 2.69 Å [cuboctahedron]"}, "shortest_distances_of_other_pairs_Å": {"Co–Ru": 3.8, "Co–Co": 3.81, "Ru–Ru": 3.81}, "lowest_mixture_of_other_formulas": [{"formula": "RuIr5", "space_group": "Cmmm", "share_of_atoms": 0.5, "formation_energy_eV_per_atom": -0.038, "structure_is_from": "Alexandria"}, {"formula": "RuIr8", "space_group": "I4/mmm", "share_of_atoms": 0.375, "formation_energy_eV_per_atom": -0.03, "structure_is_from": "Alexandria"}, {"formula": "Co", "share_of_atoms": 0.125}], "energy_above_that_mixture_meV_per_atom": 9}, "run_times": {"relaxation_and_ground_state": ["The learned potential PET-OMat, first guess at the structure, which DFT may not use (8 atoms): 8 s on 4 vCPUs (AMD EPYC).", "r²SCAN single point, 2 runs (8 atoms, spin-polarised): 22 s (72 k-points) and 35 s (384 k-points, light settings) on 4 vCPUs (AMD EPYC).", "r²SCAN relaxation, 4 runs (spin-polarised): from 11 s (8 atoms, 384 k-points, 5 steps) to 41 s (16 atoms, 400 k-points, 4 steps) on 16 vCPUs (AMD EPYC), summing to 1.8 min.", "r²SCAN single point, 8 runs: from 8 s (8 atoms, 384 k-points, light settings) to 35 s (16 atoms, 200 k-points, spin-polarised, light settings) on 4 vCPUs (AMD EPYC), summing to 2.9 min.", "r²SCAN single point, 3 runs (16 atoms, spin-polarised): from 12 s (192 k-points, light settings) to 27 s (400 k-points) on 16 vCPUs (AMD EPYC), summing to 51 s.", "r²SCAN single point with band energies (16 atoms, 400 k-points, bands at 166 k-points, spin-polarised): 58 s on 16 vCPUs (AMD EPYC).", "r²SCAN single point with density of states (16 atoms, 108 k-points, 864-point k-mesh for the density of states, spin-polarised): 36 s on 16 vCPUs (AMD EPYC).", "r²SCAN+SOC single point with density of states (16 atoms, 108 k-points, 864-point k-mesh for the density of states): 2.0 min on 16 vCPUs (AMD EPYC).", "Together these used 1.9 vCPU-hours."]}}